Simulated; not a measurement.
{"formula": "MgCrSe2", "space_group": "P4/mmm", "property": "orbital make-up of the electronic states", "method": {"name": "r²SCAN, with Löwdin's projections of the states", "program": "our DFT code", "known_error": "In our tests on 61 crystals, our DFT code and VASP agreed within 0.05 eV on a centre and 1 point on a share nine times in ten, but another choice of orbitals often changes a share by 10 to 60% of itself, and typically moves a centre by 0.1 eV, or by 0.3 for an early metal's d and 0.7 for a metal's p."}, "notes": ["Our DFT code projects the states on free atoms' orbitals, made orthogonal by Löwdin's method, and our own script averages over energy, so counts and shares are approximate.", "A shell's centre is the mean energy of the middle 80% of its filled states, over all its element's atoms, and its marks are the means around their 10% and 90% points. Its count includes its share of the bonds, so a formally empty shell has one too.", "Energies are from the Fermi level, and states are counted down to −17 eV. A shell may have gaps between its marks, so its centre is a mean and needn't be a level. Weight in a distant band can pull a mark far out, and the centre too.", "Densities of states are of both spins, and are converged to about 5%, except beside narrow peaks and in dips. Those at the Fermi level are averaged over about 0.1 eV, so beside a steep edge they take in its tail.", "The rest of the states lies in shells that aren't named, such as most elements' outer s, or in no orbital, as between the atoms. Most metals' empty p shells aren't projected on, so their neighbours' counts and shares take in part of that weight.", "These states are calculated without spin–orbit coupling, which would split Se 4p.", "The remaining notes are on the crystal's structure and ground state.", "Without a U, r²SCAN can turn an insulating sulfide or selenide with moments into a metal, as r²SCAN did GaV₄S₈ in our tests, though most such metals had no gap in HSE06 either.", "r²SCAN can give a metal moments that are too large, or that the real one lacks, and can choose the wrong order.", "r²SCAN puts the magnetic metals Cr, Fe and Co too low in energy beside many of their compounds, so this crystal's energy above the hull may be too high."], "caution": "The crystal's structure or ground state is in some doubt; see the notes after the results.", "values": {"filled_shells": {"Cr 3d": {"electrons_per_atom": 4.8, "centre_eV": -1.99, "lower_mark_eV": -4.5, "upper_mark_eV": -0.7}, "Se 4p": {"electrons_per_atom": 5.1, "centre_eV": -3.81, "lower_mark_eV": -5.7, "upper_mark_eV": -2.0}}, "states_at_the_fermi_level_per_eV_per_atom": 0.2, "mean_states_per_eV_per_atom_in_ranges_from_the_fermi_level": {"−1.5 to 0 eV": 0.51, "−0.3 to 0 eV": 0.22, "0 to 0.3 eV": 0.19, "0 to 1.5 eV": 0.16}, "shares_at_the_fermi_level_percent": {"Cr 3d": 63, "Se 4p": 26, "the rest": 11}, "states_at_the_fermi_level_per_eV_per_atom_of_its_element": {"Cr 3d": 0.5, "Se 4p": 0.1}}, "structure": {"cell": {"a": 3.815, "c": 5.395}, "sites": [["Mg", "1a", 0, 0, 0], ["Cr", "1d", 0.5, 0.5, 0.5], ["Se", "1b", 0, 0, 0.5], ["Se", "1c", 0.5, 0.5, 0]], "relaxed_in": "r²SCAN", "starting_structure": "a calculated one from the Alexandria database"}, "ground_state": {"method": "r²SCAN", "program": "our DFT code", "energy_above_hull_meV_per_atom": 27, "magnetic_order": "antiferromagnetic"}, "notes_on_the_results": {"notes": ["Within 1.5 eV of the Fermi level the density of states, per eV and atom and averaged over about 0.1 eV, is highest (1.98) at −1.40 eV. It stays above half of that from −1.58 to −1.27 eV, which reaches beyond those 1.5 eV. Within 1.5 eV of the Fermi level it is lowest (0.11) at −1.00 eV.", "The remaining notes are on the crystal's structure and ground state.", "The Cr ions lie on a symmetry axis and, by a rough count from the net moment, may have their d level partly filled, and no run started from a Jahn–Teller distortion that alternates from ion to ion. So r²SCAN could have missed a gap that needs such a distortion, or an order of the orbitals or charges."]}, "run_times": {"this_property": ["Our DFT code, r²SCAN single point with density of states (8 atoms, 7×7×7 k-mesh, 12×12×12 k-mesh for the density of states, spin-polarised): 15 s on 16 vCPUs (AMD EPYC)."]}}